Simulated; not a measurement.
{"formula": "Nb3Ni", "space_group": "Cmmm", "property": "optical response and colour of a metal", "method": {"name": "r²SCAN", "program": "dft", "known_error": "In our tests on 21 metals, its reflectance near 633 nm missed the measured one by 4 percentage points in the median, but by 19 to 28 in copper, TiN and AuAl₂, and in an earlier test by 38 in VN."}, "notes": ["The spectrum is that of independent particles, without local fields or spin–orbit coupling. The free electrons' damping isn't calculated, but taken as 0.1 eV. The transitions between bands are smeared by 0.1 eV, and their lifetimes, which would smooth peaks and dips, are left out.", "A reflectance is a flat surface's at normal incidence, and the colour is that of its mirror reflection in daylight. They and ε are means over polarisations. The film is free-standing and has that mean ε, and the sunlight is AM1.5G. The sphere is far smaller than the wavelength, and a value for a range is a mean over photon energy.", "The lowest plasmon is taken as the first energy at which ε₁ rises through zero with an ε₂ under 2, or under 5 if that zero is sharp. The strongest peak of energy loss can lie far higher. Over 8 eV ε₁ often grazes zero, so the plasmon can be many eV wide, and another zero could have counted. Its energy hasn't been tested against measurement."], "structure": {"cell": {"a": 3.468, "b": 4.274, "c": 8.668}, "sites": [["Nb", "2a", 0, 0, 0], ["Nb", "4l", 0, 0.5, 0.278], ["Ni", "2d", 0, 0, 0.5]], "relaxed_in": "r²SCAN", "starting_structure": "a guess, made by putting other elements into another crystal's structure, and relaxing or resizing it with learned potentials"}, "values": {"unscreened_plasma_energy_of_free_electrons_eV": 6.11, "least_unscreened_plasma_energy_over_polarisations_eV": 4.99, "polarisation_of_plasmon_and_onset": "along a", "lowest_plasmon_eV": 16.13, "interband_onset_eV": null, "reflectance_percent": {"450 nm": 54, "550 nm": 63, "633 nm": 70, "650 nm": 71}, "permittivity_at_633_nm": {"ε1": -15, "ε2": 26}, "interband_ε2": {"0.5 eV": 75, "0.75 eV": 82, "1 eV": 65, "1.25 eV": 48, "1.5 eV": 40, "2 eV": 24, "3 eV": 18, "5 eV": 14}, "plasmonic_quality_−ε1/ε2_at_633_nm": 0.59, "colour_CIELAB": {"L*": 84, "a*": 2, "b*": 9, "C*": 9}, "sunlight_absorbed_by_an_opaque_piece_percent": 31, "daylight_through_a_10_nm_film_percent": 20, "width_of_hyperbolic_range_eV": 0.0, "absorption_of_a_small_sphere_in_water_um2_per_um3": {"400 to 700 nm": 13, "700 to 1350 nm": 2.8}, "mean_interband_ε2_from_800_to_2500_nm": 62}, "ground_state": {"method": "r²SCAN", "program": "dft", "energy_above_hull_meV_per_atom": 66, "magnetic_order": "none"}, "notes_on_the_results": {"notes": ["The free electrons' plasma energy is 6.11 eV (7.2 along a, 6.0 along b and 5.0 along c). The plasmon is given for light polarised along a, where the crystal conducts best. That polarisation's ε₁ first rises through zero at 3.62 eV, but with an ε₂ of 17 that is too damped to count as a plasmon. The lowest zero that is sharp, or has little loss, is the plasmon at 16.13 eV.", "For light polarised along a, the ε₂ of the transitions between bands is already over 1 at 0.3 eV, the lowest energy that is looked at, so no onset is given. A clear window, in which it stays under 1 just above the plasmon, is looked for only where the plasmon lies under 5 eV.", "At 633 nm, depending on the polarisation, it reflects 70% along a, 72% along b and 69% along c, a contrast of 2 points by the unrounded values.", "The absorption of a small sphere of it in water has no strong, clear peak between 0.5 and 5 eV, but rises to 36 μm² per μm³ by 5 eV. The sphere's plasmon needs ε₁ near −3.5 and a small ε₂.", "From 2.78 eV to 3.22 eV, ε₁ is negative for one polarisation and positive for another, and that is the widest of several such stretches. But to count as hyperbolic it has to be larger in size than ε₂ in both, and no such range is 0.05 eV wide. Within that stretch it comes nearest at 2.96 eV, where ε is −3.7 + 18i along a, −1.7 + 20i along b and 2.3 + 15i along c.", "The remaining notes are on the crystal's structure and ground state.", "Another structure of this formula, one built by analogy with a form of Nb₃Pt, in space group Pm-3n, lies 6 meV per atom below the crystal."]}, "run_times": {"this_property": ["r²SCAN single point with independent-particle optics (4 atoms, 1,024 k-points, 70 bands, k·p interpolation between the k-points): 74 s on 4 vCPUs (AMD EPYC)."]}}